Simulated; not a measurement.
{"material": "amorphous SiO₂/largely crystalline HfO₂ with an oxide layer of 75% Nb and 25% Y", "family": "dipole layers between amorphous silica and largely crystalline hafnia", "design": {"dopant": "Y", "codopant": "Nb", "share": 75}, "added_cations_1e14_per_cm2": {"Nb": 5.44, "Y": 1.81}, "method": "Learned potentials made this structure. NEP89 quenched the two films, and PET-MAD relaxed them, and then, with every mass set to 25 u, melted the middle of the stack at 5000 K, held it at 3200 K for 4.5 ps, cooled it to 1400 K in 9 ps and then to 100 K, and relaxed it. r²SCAN at 500 eV (PAW, Γ point, dipole correction) then relaxed it for up to 12 steps, towards 0.12 eV/Å. Atoms tagged 0 stayed where the potentials put them, and those tagged 2 moved as one body. The undoped stacks' and crystalline oxides' values were calculated beforehand in the DFT code, with the same PAW files. A threshold shift is the vacuum step of a blank, which is the same stack with a layer of HfO₂, less this stack's.", "check_against_measurements": "This method missed its check: for six elements, differences between mean shifts were 0.32 V off, where 0.25 was allowed and predicting no change gives 0.44. That supports a large change's direction, and not its size. The other quantities are unchecked. No measured shift was compared for Nb. Measured with Y alone, in other stacks: −0.14 V for 0.1 nm of its oxide, and −0.22 V for 0.7 nm (Zheng et al., IEEE Transactions on Electron Devices, 2022).", "limits": "There is no silicon channel, gate metal or fixed charge, and the layer was put at the interface by hand. The potentials have no explicit long-range electrostatics. PET-MAD's energies favour large dipoles more than r²SCAN's do, so it probably exaggerates differences between layers. The slab's free faces can set its gap. The melt's height is fixed by an assumed volume for each oxide, which the added thickness mostly repeats.", "note": "This is one small glass. Its step scatters from glass to glass by 0.6 to 1.2 V, depending on the layer, so only the mean of many is a prediction. A state's shares are as the DFT code divides it among the atoms, and another division would give other shares.", "zero_of_the_shifts": "The blank only adds HfO₂ to HfO₂, which should shift nothing, yet its vacuum step lies 0.26 ± 0.05 V from that of the stack with no layer, for an unknown cause. So the zero of these shifts is unsure by about that much, and those from the blank were mostly more negative than the measured ones. This layer's mean shift is negative from the blank and positive from the stack with no layer, so the calculation doesn't show which way it moves a threshold.", "threshold_shift_of_all_cells_V": {"mean": -0.268, "standard_error": 0.062, "cells": 126, "mean_from_the_stack_with_no_layer": 0.007}, "r2SCAN": {"vacuum_step_hafnia_less_silica_eV": -2.965, "slab_gap_eV": 2.572, "highest_filled_state_shares": {"O": 0.94, "Si": 0.03, "Hf": 0.0, "Nb": 0.01, "Y": 0.01}, "lowest_empty_state_shares": {"O": 0.32, "Si": 0.0, "Hf": 0.07, "Nb": 0.61, "Y": 0.0}, "threshold_shift_V": 1.551, "largest_force_left_eV_per_angstrom": 0.101, "dopants": {"Nb": {"effective_coordination_number": 4.62, "oxygen_bond_angstrom": 1.916, "share_of_its_oxygens_on_Si": 0.27, "share_of_its_oxygens_on_Hf": 0.46}, "Y": {"effective_coordination_number": 4.64, "oxygen_bond_angstrom": 2.18, "share_of_its_oxygens_on_Si": 0.5, "share_of_its_oxygens_on_Hf": 0.1}}, "Si_O_Si_bridges": 42, "oxygens_on_one_Si": 12, "O_O_bonds": 0}, "structure_from_the_learned_potentials": {"cell_angstrom": [10.5, 10.5, 30.0], "elements": "O O O O O Si Si O Si Si Si O Si Si O O O Si O Si Si O O Si Si Si O O O O O Si O O O O O O O O Si O O O Si O O O O O O O O Si O O O Si Si O Si Si Si O Si O Si O O O O O Hf O O O Hf O Hf O O O O O O O Hf O O O Hf Hf O O O O Hf O O O O O O Hf Hf O Hf O Hf O O Hf O O Hf Hf O O Hf O Hf O Hf O Hf O Hf O O Hf O Hf O O Hf O O O O O O O Hf Hf O O Nb Y Nb O O O O O Nb O O O O O Nb Nb Y O O O Nb O O O", "tags": "10101100000011110010110100110001001100111010000101011100101101001011011021122222121211221221222121211111111222211122211221121112221212122121121111111111111111111111111111", "positions_angstrom": [[9.274, 3.866, 14.502], [6.463, 9.793, 5.39], [6.637, 9.192, 12.835], [7.145, 3.904, 5.771], [2.066, 5.802, 10.274], [9.31, 0.836, 9.151], [5.062, 9.721, 6.228], [4.737, 3.018, 6.314], [2.286, 0.317, 6.308], [1.471, 7.931, 7.577], [6.609, 5.971, 8.663], [3.157, 4.156, 8.044], [6.833, 9.709, 14.346], [8.043, 5.496, 11.165], [1.169, 8.134, 9.1], [0.5, 5.388, 12.366], [5.326, 6.929, 8.289], [5.747, 4.28, 6.506], [8.02, 6.013, 14.891], [3.699, 2.698, 7.504], [0.675, 9.088, 10.275], [0.273, 1.293, 14.349], [3.79, 0.089, 5.672], [1.382, 6.524, 11.588], [8.681, 3.822, 6.339], [6.807, 9.943, 8.657], [9.89, 10.027, 9.962], [3.952, 8.152, 14.459], [4.597, 8.189, 6.118], [6.177, 4.528, 8.057], [0.676, 4.201, 8.683], [4.062, 2.5, 10.284], [8.748, 3.639, 7.959], [8.982, 10.395, 5.451], [8.662, 6.648, 12.158], [6.811, 5.977, 10.255], [1.889, 9.407, 7.019], [8.011, 6.479, 7.943], [9.736, 2.233, 9.88], [7.691, 0.785, 9.019], [2.139, 4.431, 9.331], [4.516, 2.015, 8.723], [2.458, 7.143, 12.67], [9.978, 0.842, 7.667], [9.97, 1.032, 6.051], [5.452, 10.163, 7.767], [8.366, 7.775, 5.628], [1.426, 8.718, 14.792], [2.732, 6.909, 7.324], [0.48, 7.9, 11.379], [0.962, 0.732, 5.444], [2.636, 9.914, 12.991], [5.136, 3.467, 10.935], [2.558, 8.438, 13.638], [9.45, 2.54, 5.692], [2.49, 1.681, 7.181], [6.243, 0.874, 11.519], [7.912, 9.303, 5.969], [6.035, 9.818, 11.434], [6.652, 9.157, 10.057], [9.066, 6.73, 6.683], [4.91, 0.697, 16.153], [4.341, 6.862, 6.979], [4.889, 5.607, 6.074], [3.184, 10.315, 11.507], [9.337, 5.275, 6.001], [9.728, 3.723, 9.222], [4.463, 9.353, 11.293], [0.046, 7.358, 7.013], [3.663, 1.323, 11.357], [9.188, 4.885, 10.191], [7.828, 9.237, 7.603], [9.651, 9.34, 23.07], [1.236, 3.682, 19.565], [6.25, 3.722, 14.706], [0.264, 0.59, 22.79], [6.983, 7.589, 24.161], [5.832, 2.339, 24.6], [4.392, 2.338, 23.081], [3.023, 9.331, 24.543], [9.419, 9.428, 20.935], [0.579, 5.84, 24.606], [5.345, 1.928, 17.078], [5.832, 5.843, 24.6], [6.647, 0.568, 18.935], [6.926, 9.232, 20.656], [6.984, 4.09, 24.166], [3.022, 5.834, 24.554], [4.258, 9.31, 20.946], [0.265, 4.088, 22.794], [9.649, 2.34, 23.073], [3.162, 7.526, 20.479], [2.986, 0.588, 22.595], [5.512, 4.088, 22.784], [3.023, 2.33, 24.559], [9.315, 0.624, 18.878], [9.65, 5.84, 23.069], [3.855, 2.356, 20.789], [0.58, 2.337, 24.61], [7.027, 7.855, 18.45], [9.334, 2.33, 20.883], [5.339, 6.474, 16.679], [4.455, 7.546, 18.937], [5.386, 2.223, 19.066], [0.109, 5.577, 19.223], [0.547, 6.007, 17.339], [8.145, 7.588, 20.39], [5.513, 7.586, 22.775], [4.395, 5.836, 23.08], [2.989, 7.576, 22.594], [8.271, 2.343, 24.538], [5.762, 5.654, 18.627], [4.105, 0.466, 19.031], [4.212, 5.814, 21.001], [1.732, 7.585, 24.179], [1.73, 4.085, 24.186], [8.24, 4.09, 22.581], [9.393, 5.722, 20.914], [0.131, 9.519, 19.214], [8.239, 0.594, 22.581], [6.98, 0.59, 24.164], [9.325, 3.951, 18.853], [2.877, 0.415, 20.518], [8.271, 9.34, 24.531], [2.997, 4.244, 20.411], [1.151, 0.958, 19.734], [7.979, 0.613, 20.493], [2.987, 4.077, 22.602], [0.581, 9.337, 24.607], [4.396, 9.336, 23.072], [4.203, 4.256, 18.836], [1.732, 0.586, 24.182], [3.409, 0.804, 15.673], [0.268, 7.59, 22.785], [7.948, 3.958, 20.464], [5.832, 9.34, 24.593], [8.272, 5.843, 24.533], [1.818, 6.071, 20.136], [8.242, 7.587, 22.578], [6.946, 5.909, 20.275], [0.112, 6.502, 14.701], [5.51, 0.59, 22.779], [7.551, 7.256, 16.461], [5.552, 9.37, 19.159], [6.749, 2.264, 20.79], [6.465, 8.452, 15.322], [9.461, 5.531, 13.513], [6.32, 2.753, 12.516], [10.443, 2.293, 18.86], [2.58, 3.218, 10.278], [9.814, 7.58, 19.187], [1.826, 9.062, 20.209], [8.232, 2.392, 16.193], [0.569, 2.001, 17.224], [4.322, 7.964, 16.269], [0.811, 9.325, 17.356], [4.968, 9.683, 17.024], [2.656, 7.53, 16.777], [9.313, 8.063, 16.435], [6.629, 3.807, 18.907], [8.997, 1.539, 14.56], [0.584, 7.519, 16.223], [1.431, 0.35, 15.838], [8.328, 10.222, 14.73], [8.288, 1.847, 12.985], [7.799, 4.412, 12.332], [7.656, 4.13, 15.695], [1.92, 10.076, 10.544], [5.855, 0.454, 14.82], [7.413, 5.354, 17.257]]}, "structure_after_r2SCAN": {"cell_angstrom": [10.5, 10.5, 30.0], "elements": "O O O O O Si Si O Si Si Si O Si Si O O O Si O Si Si O O Si Si Si O O O O O Si O O O O O O O O Si O O O Si O O O O O O O O Si O O O Si Si O Si Si Si O Si O Si O O O O O Hf O O O Hf O Hf O O O O O O O Hf O O O Hf Hf O O O O Hf O O O O O O Hf Hf O Hf O Hf O O Hf O O Hf Hf O O Hf O Hf O Hf O Hf O Hf O O Hf O Hf O O Hf O O O O O O O Hf Hf O O Nb Y Nb O O O O O Nb O O O O O Nb Nb Y O O O Nb O O O", "tags": "10101100000011110010110100110001001100111010000101011100101101001011011021122222121211221221222121211111111222211122211221121112221212122121121111111111111111111111111111", "positions_angstrom": [[9.463, 3.258, 14.256], [6.463, 9.793, 5.39], [6.525, 8.57, 12.708], [7.145, 3.904, 5.771], [2.116, 5.757, 10.175], [9.322, 0.802, 9.157], [5.062, 9.721, 6.228], [4.737, 3.018, 6.314], [2.286, 0.317, 6.308], [1.471, 7.931, 7.577], [6.609, 5.971, 8.663], [3.157, 4.156, 8.044], [6.954, 9.02, 14.201], [8.076, 5.368, 11.166], [1.267, 8.195, 9.114], [0.603, 5.154, 12.238], [5.326, 6.929, 8.289], [5.747, 4.28, 6.506], [8.307, 5.355, 14.911], [3.699, 2.698, 7.504], [0.59, 8.962, 10.334], [0.496, 0.606, 14.216], [3.79, 0.089, 5.672], [1.374, 6.388, 11.478], [8.681, 3.822, 6.339], [6.807, 9.943, 8.657], [9.869, 9.963, 9.946], [4.181, 7.545, 14.363], [4.597, 8.189, 6.118], [6.177, 4.528, 8.057], [0.676, 4.201, 8.683], [4.036, 2.354, 10.304], [8.748, 3.639, 7.959], [8.982, 10.395, 5.451], [8.706, 6.35, 12.328], [6.847, 5.91, 10.275], [1.889, 9.407, 7.019], [8.011, 6.479, 7.943], [9.746, 2.211, 9.877], [7.685, 0.763, 9.098], [2.151, 4.365, 9.314], [4.516, 2.015, 8.723], [2.505, 7.003, 12.478], [9.978, 0.842, 7.667], [9.97, 1.032, 6.051], [5.452, 10.163, 7.767], [8.366, 7.775, 5.628], [1.653, 8.129, 14.798], [2.732, 6.909, 7.324], [0.328, 7.645, 11.279], [0.962, 0.732, 5.444], [2.961, 9.631, 13.194], [5.174, 3.182, 11.039], [2.799, 8.068, 13.635], [9.45, 2.54, 5.692], [2.49, 1.681, 7.181], [6.14, 0.439, 11.811], [7.912, 9.303, 5.969], [5.948, 9.425, 11.421], [6.635, 9.042, 9.988], [9.066, 6.73, 6.683], [5.187, -0.142, 16.292], [4.341, 6.862, 6.979], [4.889, 5.607, 6.074], [3.184, 10.092, 11.608], [9.337, 5.275, 6.001], [9.741, 3.698, 9.204], [4.364, 9.074, 11.157], [0.046, 7.358, 7.013], [3.602, 1.088, 11.256], [9.24, 4.899, 10.149], [7.828, 9.237, 7.603], [10.037, 8.471, 23.141], [1.628, 2.854, 19.619], [6.516, 3.104, 14.641], [0.649, -0.279, 22.861], [7.368, 6.721, 24.232], [6.217, 1.471, 24.671], [4.777, 1.469, 23.151], [3.409, 8.462, 24.614], [9.817, 8.58, 21.006], [0.964, 4.971, 24.677], [5.689, 1.1, 17.166], [6.217, 4.974, 24.671], [7.033, -0.285, 19.018], [7.318, 8.375, 20.734], [7.369, 3.222, 24.237], [3.407, 4.966, 24.625], [4.647, 8.449, 21.027], [0.65, 3.219, 22.864], [10.034, 1.471, 23.144], [3.548, 6.664, 20.554], [3.372, -0.281, 22.666], [5.897, 3.219, 22.855], [3.408, 1.462, 24.63], [9.694, -0.206, 18.962], [10.035, 4.971, 23.14], [4.255, 1.504, 20.855], [0.965, 1.468, 24.681], [7.4, 7.013, 18.513], [9.735, 1.49, 20.958], [5.638, 5.792, 16.669], [4.862, 6.662, 19.059], [5.789, 1.388, 19.147], [0.504, 4.764, 19.243], [0.92, 5.298, 17.393], [8.538, 6.742, 20.446], [5.898, 6.717, 22.846], [4.78, 4.967, 23.15], [3.374, 6.707, 22.665], [8.656, 1.475, 24.609], [6.155, 4.848, 18.629], [4.512, -0.394, 19.111], [4.584, 4.946, 21.098], [2.117, 6.716, 24.25], [2.115, 3.216, 24.257], [8.625, 3.221, 22.652], [9.784, 4.877, 20.976], [0.526, 8.693, 19.252], [8.624, -0.275, 22.652], [7.366, -0.278, 24.234], [9.703, 3.136, 18.917], [3.273, -0.45, 20.573], [8.656, 8.472, 24.602], [3.395, 3.396, 20.46], [1.557, 0.116, 19.785], [8.371, -0.244, 20.559], [3.372, 3.209, 22.673], [0.966, 8.469, 24.678], [4.782, 8.467, 23.143], [4.595, 3.434, 18.899], [2.117, -0.283, 24.252], [3.627, -0.144, 16.027], [0.653, 6.722, 22.856], [8.331, 3.14, 20.512], [6.217, 8.471, 24.664], [8.657, 4.975, 24.604], [2.213, 5.22, 20.172], [8.627, 6.719, 22.649], [7.332, 5.066, 20.304], [0.379, 5.797, 14.729], [5.895, -0.279, 22.849], [7.816, 6.567, 16.451], [5.941, 8.5, 19.234], [7.155, 1.43, 20.851], [6.784, 7.72, 15.193], [9.607, 5.024, 13.412], [6.549, 2.403, 12.406], [10.827, 1.474, 18.974], [2.602, 3.164, 10.288], [10.192, 6.752, 19.26], [2.236, 8.207, 20.214], [8.542, 1.659, 15.929], [0.852, 1.262, 17.295], [4.624, 7.26, 16.16], [1.095, 8.592, 17.375], [5.391, 8.822, 17.105], [2.974, 6.839, 16.711], [9.597, 7.33, 16.478], [7.025, 2.98, 18.946], [9.214, 0.902, 14.204], [0.884, 6.79, 16.209], [1.6, -0.31, 15.819], [8.458, 9.618, 14.345], [8.57, 1.361, 12.627], [7.96, 4.109, 12.195], [7.964, 3.424, 15.603], [1.731, 9.891, 10.964], [5.994, -0.335, 14.892], [7.712, 4.596, 17.217]]}, "run_times": ["melt and quench of 2 cells with the learned potential PET-MAD, 64 runs (170 atoms): 3,307 to 7,091 s each on 4 vCPUs (AMD EPYC, Intel Xeon).", "r²SCAN relaxation, 127 runs (170 atoms): 112 to 1,051 s each on 16 vCPUs (AMD EPYC, Intel Xeon).", "HSE06 single point, 4 runs (170 atoms): 429 to 949 s each on 16 vCPUs (AMD EPYC, Intel Xeon)."]}